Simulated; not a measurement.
{"formula": "Ca3Al2N4", "space_group": "C2/c", "property": "point defect", "of": {"defect": "Ca on Al's site"}, "method": {"name": "HSE06 supercell at one k-point, with the atoms held where r²SCAN left them after a search in PBEsol, and corrected for its size", "program": "VASP 6.6.1, with our DFT code for the band gap and the permittivities, and pydefect 0.10.1 for the correction", "known_error": "This sort of defect wasn't checked systematically, but donors' levels deeper than 0.1 eV were 0.3 eV from measured ones on average, and anion vacancies' 0.5 eV; it binds localised holes less deeply than our study in r²SCAN, by up to 2 eV in the widest gaps."}, "notes": ["Charges from +1 to −1 were calculated, in a supercell of 72 atoms whose images lie 9.9 Å apart. There, at one mean-value k-point, away from Γ, VASP relaxed six defect structures with PBEsol, and then, with r²SCAN, the best at each charge that the defect held. A relaxation stops, often at its first step in the second functional, once it is predicted to gain under 4 meV more in the first or 8 meV in the second, and that gain is counted. One that runs out of steps may have up to 50 meV left. The size correction (after Kumagai and Oba) uses a static permittivity of 15 to 20 by axis.", "Only the nearest neighbours are listed, so longer bonds may be left out.", "The remaining notes are on the crystal's structure and ground state.", "The gap in r²SCAN is typically 20 to 30% too narrow, by our tests."], "caution": "Some of these results are doubtful; see the notes after them.", "values": {"host_band_gap_eV": 3.75, "stable_charges": [0, -1], "further_charges_may_be_stable": true, "transition_levels": [{"charges": "0/-1", "above_valence_band_eV": 0.94, "below_conduction_band_eV": 2.81}]}, "structure": {"cell": {"a": 10.553, "b": 8.23, "c": 5.495, "beta": 92.14}, "sites": [["Ca", "4e", 0, 0.1014, 0.25], ["Ca", "8f", 0.1157, 0.362, 0.546], ["Al", "8f", 0.2047, 0.1187, 0.912], ["N", "8f", 0.1221, 0.319, 0.0194], ["N", "8f", 0.1632, 0.0734, 0.5817]], "relaxed_in": "r²SCAN", "starting_structure": "a measured one from the Crystallography Open Database"}, "ground_state": {"method": "r²SCAN", "program": "our DFT code", "energy_above_hull_meV_per_atom": 0, "magnetic_order": "none"}, "notes_on_the_results": {"notes": ["VASP then ran HSE06 on three of the defect's structures and on the perfect cell, with the atoms held. Those are the states that were stable in r²SCAN or might become so, and the hybrid hasn't tested any other charge. The valence-band top is the perfect cell's highest level, moved by r²SCAN's step from its k-point to the true top, and the gap of 3.7 eV is HSE06's by our DFT code.", "As the Fermi level rises through the gap, the defect's charge goes from 0 to −1. (0/−1) lies 0.94 eV above the valence-band top and 2.81 eV below the conduction-band bottom. No positive state was found to be stable in the gap (but no starting structure put a second hole into the first one's distortion).", "Counting from the valence-band top, the study from r²SCAN's energies, in the same gap, has (0/−1) at 1.14 eV. That study's energy at a charge of 0 isn't plain r²SCAN's, whose self-interaction tends to spread a carrier. The trapped hole's energy is taken from its orbital, as calculated in the same structure without that carrier.", "At a charge of −1, it has 4 N at 2.19 to 2.27 Å and 1 Al at 2.64 Å, where Al had 4 N at 1.89 to 1.97 Å and 1 Al at 2.54 Å. At a charge of 0, with one unpaired electron and 85% of the atoms' spin on two N, it has 4 N at 2.20 to 2.28 Å and 1 Al at 2.66 Å, where Al had 4 N at 1.89 to 1.97 Å and 1 Al at 2.54 Å.", "With self-interaction taken out, the study in r²SCAN traps a hole 1.14 eV from the valence-band top, at a charge of 0. Methods can differ by half an eV or more on such a carrier, even on one structure.", "HSE06 often makes so wide a gap too narrow, by a few tenths of an eV or, in the widest, by over 2 eV, so levels may lie further from one edge or both than is given, and one just inside the true gap may be missed.", "Another form of this crystal is 5 meV per atom lower, so this one may be unstable to a distortion that this supercell can't hold."]}, "run_times": {"this_property": ["Our DFT code, r²SCAN single point (18 atoms, 48 k-points): 7 s on 4 vCPUs (AMD EPYC).", "Our DFT code, HSE06 single point with band energies (18 atoms, 50 k-points, bands at 2 k-points): 86 s on 16 vCPUs (AMD EPYC).", "Our DFT code, r²SCAN single point with band energies (18 atoms, 90 k-points, bands at 4 k-points): 13 s on 4 vCPUs (AMD EPYC).", "Our DFT code, r²SCAN DFPT Γ-point phonons, permittivity and Born charges with their ground state (18 atoms, 72 k-points, further k-points of its own for the field's response): 33 s on 16 vCPUs (AMD EPYC).", "pydefect, finite-size charge corrections, 12 runs: 2 to 3 s each on 4 vCPUs, summing to 26 s.", "Its runs, timed or not, include those on the perfect crystal, and the semilocal search for the defect's structures."]}}